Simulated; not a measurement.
{"series": "Responses to fields and strains: GaN with 16 X on cation sites, in a cell of 48 formula units, stress-free", "what_changes": "the element X", "about": "These values are gathered from the members' own records, and the series may have further members that aren't given here. A pair of members is compared in the methods that have both. The methods disagree on it if two put it in opposite orders, each by more than any stated margin, and it's otherwise too close to tell if one is within that margin. Signs are counted likewise. A percentage is null where the mean size is within the margin. Agreement between methods doesn't show that they're right.", "quantities": [{"quantity": "the wurtzite phase's static permittivity along c", "methods_and_checks": ["DFT, for one domain at 0 K, from structures that the learned potential PET-MAD proposed. Each functional has its own relaxations. Against measurements, the static permittivity of stress-free cells in r²SCAN+rVV10 had errors of +0 to +1% (2 values) in GaN."], "members": [{"member": "Sc", "r²SCAN+rVV10": 13.15, "r²SCAN": 13.19, "PBEsol": 13.89, "LDA": 13.53, "HSE06": 12.72}, {"member": "Y", "r²SCAN+rVV10": 15.05, "r²SCAN": 15.17, "PBEsol": 15.86, "LDA": 15.36, "HSE06": 14.65}, {"member": "Gd", "r²SCAN+rVV10": 15.0, "r²SCAN": 15.15, "PBEsol": 15.79, "LDA": 15.3, "HSE06": 14.68}, {"member": "La", "r²SCAN+rVV10": 19.72, "r²SCAN": 20.06, "PBEsol": 20.97, "LDA": 20.68, "HSE06": 19.13}, {"member": "Lu", "r²SCAN+rVV10": 12.94, "r²SCAN": 12.98, "PBEsol": 13.62, "LDA": 13.19, "HSE06": 12.75}, {"member": "In", "r²SCAN+rVV10": 11.85, "r²SCAN": 11.97, "PBEsol": 12.8, "LDA": 12.14, "HSE06": 11.31}, {"member": "Er", "r²SCAN+rVV10": 13.89, "r²SCAN": 13.96, "PBEsol": 14.63, "LDA": 14.19, "HSE06": 13.61}, {"member": "Nd", "r²SCAN+rVV10": 16.5, "r²SCAN": 16.76, "PBEsol": 17.46, "LDA": 16.75, "HSE06": 16.32}, {"member": "Dy", "r²SCAN+rVV10": 14.43, "r²SCAN": 14.53, "PBEsol": 15.21, "LDA": 14.72, "HSE06": 14.13}, {"member": "Yb", "r²SCAN+rVV10": 13.42, "r²SCAN": 13.46, "PBEsol": 14.08, "LDA": 13.67, "HSE06": 13.11}, {"member": "Sb", "r²SCAN+rVV10": 28.28, "r²SCAN": 24.08, "PBEsol": 28.42, "LDA": 27.74, "HSE06": 27.08}], "agreement": {"margin": 0.05, "all methods": {"on_each_member's_sign": {"agree": 11, "disagree": 0}, "on_each_pair's_order": {"agree": 53, "disagree": 0, "too_close_to_tell": 2}}, "r²SCAN against r²SCAN+rVV10": {"on_each_member's_sign": {"agree": 11, "disagree": 0}, "on_each_pair's_order": {"agree": 54, "disagree": 0, "too_close_to_tell": 1}, "mean_difference": -0.265, "mean_absolute_difference_as_percent_of_the_mean_size": 3.1, "mean_absolute_difference_in_changes_between_members_as_percent_of_their_mean_size": 19.5}, "PBEsol against r²SCAN+rVV10": {"on_each_member's_sign": {"agree": 11, "disagree": 0}, "on_each_pair's_order": {"agree": 54, "disagree": 0, "too_close_to_tell": 1}, "mean_difference": 0.773, "mean_absolute_difference_as_percent_of_the_mean_size": 4.9, "mean_absolute_difference_in_changes_between_members_as_percent_of_their_mean_size": 6.3}, "LDA against r²SCAN+rVV10": {"on_each_member's_sign": {"agree": 11, "disagree": 0}, "on_each_pair's_order": {"agree": 54, "disagree": 0, "too_close_to_tell": 1}, "mean_difference": 0.276, "mean_absolute_difference_as_percent_of_the_mean_size": 2.4, "mean_absolute_difference_in_changes_between_members_as_percent_of_their_mean_size": 6.7}, "HSE06 against r²SCAN+rVV10": {"on_each_member's_sign": {"agree": 11, "disagree": 0}, "on_each_pair's_order": {"agree": 53, "disagree": 0, "too_close_to_tell": 2}, "mean_difference": -0.431, "mean_absolute_difference_as_percent_of_the_mean_size": 2.7, "mean_absolute_difference_in_changes_between_members_as_percent_of_their_mean_size": 6.3}}}, {"quantity": "the wurtzite phase's e33, in C/m²", "methods_and_checks": ["DFT, for one domain at 0 K, from structures that the learned potential PET-MAD proposed. Each functional has its own relaxations. This quantity wasn't checked against measurements in GaN."], "members": [{"member": "Sc", "r²SCAN+rVV10": 1.75, "r²SCAN": 1.64, "PBEsol": 1.71, "LDA": 1.82, "HSE06": 1.66}, {"member": "Y", "r²SCAN+rVV10": 1.88, "r²SCAN": 1.81, "PBEsol": 1.91, "LDA": 1.99, "HSE06": 1.85}, {"member": "Gd", "r²SCAN+rVV10": 1.59, "r²SCAN": 1.51, "PBEsol": 1.62, "LDA": 1.69, "HSE06": 1.56}, {"member": "La", "r²SCAN+rVV10": 1.05, "r²SCAN": 0.95, "PBEsol": 1.14, "LDA": 1.15, "HSE06": 0.98}, {"member": "Lu", "r²SCAN+rVV10": 1.76, "r²SCAN": 1.66, "PBEsol": 1.71, "LDA": 1.79, "HSE06": 1.72}, {"member": "In", "r²SCAN+rVV10": 0.98, "r²SCAN": 0.91, "PBEsol": 0.92, "LDA": 0.98, "HSE06": 0.92}, {"member": "Er", "r²SCAN+rVV10": 1.8, "r²SCAN": 1.72, "PBEsol": 1.79, "LDA": 1.87, "HSE06": 1.74}, {"member": "Nd", "r²SCAN+rVV10": 1.23, "r²SCAN": 1.17, "PBEsol": 1.36, "LDA": 1.39, "HSE06": 1.28}, {"member": "Dy", "r²SCAN+rVV10": 1.71, "r²SCAN": 1.63, "PBEsol": 1.73, "LDA": 1.8, "HSE06": 1.67}, {"member": "Yb", "r²SCAN+rVV10": 1.86, "r²SCAN": 1.76, "PBEsol": 1.82, "LDA": 1.91, "HSE06": 1.79}, {"member": "Sb", "r²SCAN+rVV10": -1.56, "r²SCAN": -0.96, "PBEsol": -0.92, "LDA": -0.68, "HSE06": -2.18}], "agreement": {"margin": 0.015, "all methods": {"on_each_member's_sign": {"agree": 11, "disagree": 0}, "on_each_pair's_order": {"agree": 52, "disagree": 3}}, "r²SCAN against r²SCAN+rVV10": {"on_each_member's_sign": {"agree": 11, "disagree": 0}, "on_each_pair's_order": {"agree": 53, "disagree": 0, "too_close_to_tell": 2}, "mean_difference": -0.0227, "mean_absolute_difference_as_percent_of_the_mean_size": 8.4, "mean_absolute_difference_in_changes_between_members_as_percent_of_their_mean_size": 16.0}, "PBEsol against r²SCAN+rVV10": {"on_each_member's_sign": {"agree": 11, "disagree": 0}, "on_each_pair's_order": {"agree": 52, "disagree": 2, "too_close_to_tell": 1}, "mean_difference": 0.0673, "mean_absolute_difference_as_percent_of_the_mean_size": 6.6, "mean_absolute_difference_in_changes_between_members_as_percent_of_their_mean_size": 19.8}, "LDA against r²SCAN+rVV10": {"on_each_member's_sign": {"agree": 11, "disagree": 0}, "on_each_pair's_order": {"agree": 53, "disagree": 0, "too_close_to_tell": 2}, "mean_difference": 0.151, "mean_absolute_difference_as_percent_of_the_mean_size": 9.7, "mean_absolute_difference_in_changes_between_members_as_percent_of_their_mean_size": 21.5}, "HSE06 against r²SCAN+rVV10": {"on_each_member's_sign": {"agree": 11, "disagree": 0}, "on_each_pair's_order": {"agree": 53, "disagree": 0, "too_close_to_tell": 2}, "mean_difference": -0.0964, "mean_absolute_difference_as_percent_of_the_mean_size": 6.8, "mean_absolute_difference_in_changes_between_members_as_percent_of_their_mean_size": 15.7}}}, {"quantity": "the wurtzite phase's d33 with its plane clamped, in pm/V", "methods_and_checks": ["DFT, for one domain at 0 K, from structures that the learned potential PET-MAD proposed. Each functional has its own relaxations. This quantity wasn't checked against measurements in GaN."], "members": [{"member": "Sc", "r²SCAN+rVV10": 7.48, "r²SCAN": 6.94, "PBEsol": 7.69, "LDA": 7.87, "HSE06": 6.92}, {"member": "Y", "r²SCAN+rVV10": 8.72, "r²SCAN": 8.46, "PBEsol": 9.47, "LDA": 9.27, "HSE06": 8.62}, {"member": "Gd", "r²SCAN+rVV10": 7.08, "r²SCAN": 6.83, "PBEsol": 7.7, "LDA": 7.55, "HSE06": 6.99}, {"member": "La", "r²SCAN+rVV10": 4.95, "r²SCAN": 4.57, "PBEsol": 5.7, "LDA": 5.36, "HSE06": 4.56}, {"member": "Lu", "r²SCAN+rVV10": 7.81, "r²SCAN": 7.39, "PBEsol": 8.04, "LDA": 7.92, "HSE06": 7.69}, {"member": "In", "r²SCAN+rVV10": 2.99, "r²SCAN": 2.81, "PBEsol": 2.93, "LDA": 2.92, "HSE06": 2.79}, {"member": "Er", "r²SCAN+rVV10": 8.16, "r²SCAN": 7.82, "PBEsol": 8.66, "LDA": 8.53, "HSE06": 7.94}, {"member": "Nd", "r²SCAN+rVV10": 5.48, "r²SCAN": 5.28, "PBEsol": 6.47, "LDA": 6.18, "HSE06": 5.74}, {"member": "Dy", "r²SCAN+rVV10": 7.7, "r²SCAN": 7.39, "PBEsol": 8.32, "LDA": 8.13, "HSE06": 7.55}, {"member": "Yb", "r²SCAN+rVV10": 8.44, "r²SCAN": 8.05, "PBEsol": 8.77, "LDA": 8.67, "HSE06": 8.14}, {"member": "Sb", "r²SCAN+rVV10": -10.82, "r²SCAN": -5.57, "PBEsol": -5.74, "LDA": -4.1, "HSE06": -18.81}], "agreement": {"margin": 0.05, "all methods": {"on_each_member's_sign": {"agree": 11, "disagree": 0}, "on_each_pair's_order": {"agree": 52, "disagree": 2, "too_close_to_tell": 1}}, "r²SCAN against r²SCAN+rVV10": {"on_each_member's_sign": {"agree": 11, "disagree": 0}, "on_each_pair's_order": {"agree": 54, "disagree": 0, "too_close_to_tell": 1}, "mean_difference": 0.18, "mean_absolute_difference_as_percent_of_the_mean_size": 10.7, "mean_absolute_difference_in_changes_between_members_as_percent_of_their_mean_size": 22.9}, "PBEsol against r²SCAN+rVV10": {"on_each_member's_sign": {"agree": 11, "disagree": 0}, "on_each_pair's_order": {"agree": 53, "disagree": 1, "too_close_to_tell": 1}, "mean_difference": 0.911, "mean_absolute_difference_as_percent_of_the_mean_size": 12.7, "mean_absolute_difference_in_changes_between_members_as_percent_of_their_mean_size": 23.3}, "LDA against r²SCAN+rVV10": {"on_each_member's_sign": {"agree": 11, "disagree": 0}, "on_each_pair's_order": {"agree": 53, "disagree": 1, "too_close_to_tell": 1}, "mean_difference": 0.937, "mean_absolute_difference_as_percent_of_the_mean_size": 13.1, "mean_absolute_difference_in_changes_between_members_as_percent_of_their_mean_size": 27.9}, "HSE06 against r²SCAN+rVV10": {"on_each_member's_sign": {"agree": 11, "disagree": 0}, "on_each_pair's_order": {"agree": 54, "disagree": 1}, "mean_difference": -0.896, "mean_absolute_difference_as_percent_of_the_mean_size": 13.0, "mean_absolute_difference_in_changes_between_members_as_percent_of_their_mean_size": 33.1}}}, {"quantity": "the wurtzite phase's thickness coupling kt², in %", "methods_and_checks": ["DFT, for one domain at 0 K, from structures that the learned potential PET-MAD proposed. Each functional has its own relaxations. This quantity wasn't checked against measurements in GaN."], "members": [{"member": "Sc", "r²SCAN+rVV10": 10.1, "r²SCAN": 8.9, "PBEsol": 9.6, "LDA": 10.7, "HSE06": 9.3}, {"member": "Y", "r²SCAN+rVV10": 11.0, "r²SCAN": 10.2, "PBEsol": 11.4, "LDA": 11.9, "HSE06": 11.0}, {"member": "Gd", "r²SCAN+rVV10": 7.8, "r²SCAN": 7.2, "PBEsol": 8.2, "LDA": 8.6, "HSE06": 7.7}, {"member": "La", "r²SCAN+rVV10": 2.9, "r²SCAN": 2.4, "PBEsol": 3.4, "LDA": 3.3, "HSE06": 2.6}, {"member": "Lu", "r²SCAN+rVV10": 10.7, "r²SCAN": 9.7, "PBEsol": 10.3, "LDA": 10.8, "HSE06": 10.5}, {"member": "In", "r²SCAN+rVV10": 2.7, "r²SCAN": 2.4, "PBEsol": 2.3, "LDA": 2.6, "HSE06": 2.5}, {"member": "Er", "r²SCAN+rVV10": 10.7, "r²SCAN": 9.8, "PBEsol": 10.7, "LDA": 11.3, "HSE06": 10.3}, {"member": "Nd", "r²SCAN+rVV10": 4.4, "r²SCAN": 4.0, "PBEsol": 5.4, "LDA": 5.5, "HSE06": 4.8}, {"member": "Dy", "r²SCAN+rVV10": 9.4, "r²SCAN": 8.6, "PBEsol": 9.7, "LDA": 10.1, "HSE06": 9.2}, {"member": "Yb", "r²SCAN+rVV10": 11.6, "r²SCAN": 10.6, "PBEsol": 11.4, "LDA": 12.0, "HSE06": 11.1}, {"member": "Sb", "r²SCAN+rVV10": 6.3, "r²SCAN": 2.5, "PBEsol": 2.1, "LDA": 1.1, "HSE06": 14.6}], "agreement": {"margin": 0.15, "all methods": {"on_each_member's_sign": {"agree": 11, "disagree": 0}, "on_each_pair's_order": {"agree": 40, "disagree": 11, "too_close_to_tell": 4}}, "r²SCAN against r²SCAN+rVV10": {"on_each_member's_sign": {"agree": 11, "disagree": 0}, "on_each_pair's_order": {"agree": 50, "disagree": 1, "too_close_to_tell": 4}, "mean_difference": -1.03, "mean_absolute_difference_as_percent_of_the_mean_size": 12.9, "mean_absolute_difference_in_changes_between_members_as_percent_of_their_mean_size": 21.6}, "PBEsol against r²SCAN+rVV10": {"on_each_member's_sign": {"agree": 11, "disagree": 0}, "on_each_pair's_order": {"agree": 49, "disagree": 3, "too_close_to_tell": 3}, "mean_difference": -0.282, "mean_absolute_difference_as_percent_of_the_mean_size": 9.5, "mean_absolute_difference_in_changes_between_members_as_percent_of_their_mean_size": 32.3}, "LDA against r²SCAN+rVV10": {"on_each_member's_sign": {"agree": 11, "disagree": 0}, "on_each_pair's_order": {"agree": 49, "disagree": 3, "too_close_to_tell": 3}, "mean_difference": 0.0273, "mean_absolute_difference_as_percent_of_the_mean_size": 12.4, "mean_absolute_difference_in_changes_between_members_as_percent_of_their_mean_size": 35.9}, "HSE06 against r²SCAN+rVV10": {"on_each_member's_sign": {"agree": 11, "disagree": 0}, "on_each_pair's_order": {"agree": 44, "disagree": 7, "too_close_to_tell": 4}, "mean_difference": 0.545, "mean_absolute_difference_as_percent_of_the_mean_size": 13.0, "mean_absolute_difference_in_changes_between_members_as_percent_of_their_mean_size": 47.4}}}, {"quantity": "the wurtzite phase's C33, in GPa", "methods_and_checks": ["DFT, for one domain at 0 K, from structures that the learned potential PET-MAD proposed. Each functional has its own relaxations. Against measurements, the stiffness of stress-free cells in r²SCAN+rVV10 had errors of −2 to +5% (5 values) in GaN."], "members": [{"member": "Sc", "r²SCAN+rVV10": 234.0, "r²SCAN": 236.0, "PBEsol": 222.0, "LDA": 232.0, "HSE06": 239.0}, {"member": "Y", "r²SCAN+rVV10": 216.0, "r²SCAN": 214.0, "PBEsol": 202.0, "LDA": 214.0, "HSE06": 215.0}, {"member": "Gd", "r²SCAN+rVV10": 224.0, "r²SCAN": 222.0, "PBEsol": 210.0, "LDA": 224.0, "HSE06": 223.0}, {"member": "La", "r²SCAN+rVV10": 211.0, "r²SCAN": 209.0, "PBEsol": 200.0, "LDA": 215.0, "HSE06": 215.0}, {"member": "Lu", "r²SCAN+rVV10": 225.0, "r²SCAN": 225.0, "PBEsol": 213.0, "LDA": 226.0, "HSE06": 224.0}, {"member": "In", "r²SCAN+rVV10": 328.0, "r²SCAN": 324.0, "PBEsol": 313.0, "LDA": 335.0, "HSE06": 331.0}, {"member": "Er", "r²SCAN+rVV10": 221.0, "r²SCAN": 220.0, "PBEsol": 207.0, "LDA": 220.0, "HSE06": 220.0}, {"member": "Nd", "r²SCAN+rVV10": 225.0, "r²SCAN": 222.0, "PBEsol": 210.0, "LDA": 225.0, "HSE06": 223.0}, {"member": "Dy", "r²SCAN+rVV10": 222.0, "r²SCAN": 220.0, "PBEsol": 208.0, "LDA": 222.0, "HSE06": 221.0}, {"member": "Yb", "r²SCAN+rVV10": 220.0, "r²SCAN": 219.0, "PBEsol": 208.0, "LDA": 220.0, "HSE06": 220.0}, {"member": "Sb", "r²SCAN+rVV10": 145.0, "r²SCAN": 173.0, "PBEsol": 160.0, "LDA": 166.0, "HSE06": 116.0}], "agreement": {"margin": 1.5, "all methods": {"on_each_member's_sign": {"agree": 11, "disagree": 0}, "on_each_pair's_order": {"agree": 48, "disagree": 0, "too_close_to_tell": 7}}, "r²SCAN against r²SCAN+rVV10": {"on_each_member's_sign": {"agree": 11, "disagree": 0}, "on_each_pair's_order": {"agree": 49, "disagree": 0, "too_close_to_tell": 6}, "mean_difference": 1.18, "mean_absolute_difference_as_percent_of_the_mean_size": 1.9, "mean_absolute_difference_in_changes_between_members_as_percent_of_their_mean_size": 18.1}, "PBEsol against r²SCAN+rVV10": {"on_each_member's_sign": {"agree": 11, "disagree": 0}, "on_each_pair's_order": {"agree": 49, "disagree": 0, "too_close_to_tell": 6}, "mean_difference": -10.7, "mean_absolute_difference_as_percent_of_the_mean_size": 6.0, "mean_absolute_difference_in_changes_between_members_as_percent_of_their_mean_size": 17.0}, "LDA against r²SCAN+rVV10": {"on_each_member's_sign": {"agree": 11, "disagree": 0}, "on_each_pair's_order": {"agree": 49, "disagree": 0, "too_close_to_tell": 6}, "mean_difference": 2.55, "mean_absolute_difference_as_percent_of_the_mean_size": 1.5, "mean_absolute_difference_in_changes_between_members_as_percent_of_their_mean_size": 16.0}, "HSE06 against r²SCAN+rVV10": {"on_each_member's_sign": {"agree": 11, "disagree": 0}, "on_each_pair's_order": {"agree": 48, "disagree": 0, "too_close_to_tell": 7}, "mean_difference": -2.18, "mean_absolute_difference_as_percent_of_the_mean_size": 1.9, "mean_absolute_difference_in_changes_between_members_as_percent_of_their_mean_size": 19.9}}}]}